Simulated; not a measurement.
{"material": "perovskite CaHfO₃, as a (001) film at +2% biaxial strain", "wanted": "its permittivity, soft modes and gap, as a capacitor's dielectric", "series": ["perovskite CaMO₃, as a (001) film at +2% biaxial strain: M changes", "perovskite AHfO₃, as a (001) film at +2% biaxial strain: A changes", "perovskite CaHfO₃, as a (001) film under biaxial strain: the strain changes", "perovskite CaHfO₃, as a (hkl) film at +2% biaxial strain: the film's plane changes"], "method": "Plane-wave PAW DFT in VASP 6.6.1 (a patched build, r10), at 0 K and without spin, in a neutral periodic cell, Ca₄Hf₄O₁₂. It has a cutoff of 600 eV, mostly the GW potentials, a correction for Pulay stress, and 16 k-points, moved a quarter of a step off Γ. The learned potential PET-MAD searched for distortions from 34 shaken starts, in 2 orientations, and PBEsol relaxed its lowest 2 minima and went on from the lowest. Each functional relaxed the atoms and the lattice itself, and went on downhill wherever a vibration at Γ was unstable, alone or with a strain, whose stiffness was taken from the learned potential. So only distortions with this cell's period were tried. The film is a bulk cell with no surfaces, which can stretch and shear out of its plane. Its strain is counted from the stress-free cell's lattice in the same functional, made cubic at its own volume, and is positive in tension. Force constants are by central differences: along all 57 directions in PBEsol, and along the soft and polar ones (12 in r²SCAN+rVV10 and 11 in the LDA) in the others, with PBEsol's between the rest. Optical permittivities and Born charges are by perturbation theory, which VASP doesn't have for meta-GGAs. So each permittivity that is labelled r²SCAN+rVV10 has that functional's structure and forces, but PBEsol's optical part and Born charges on that structure. For fields of 1 MV/cm, the atoms are relaxed at fixed strain under the field's forces on their zero-field Born charges, with the symmetry that the field leaves. Gaps are on a finer mesh through Γ. A hybrid's is for the r²SCAN+rVV10 structure, as PBEsol's gap there plus the hybrid's change from it on a coarse mesh. The dielectric-dependent hybrid is PBE0 with its share of exact exchange set to 1 over PBEsol's mean optical permittivity there.", "definitions": "Permittivities are relative and at fixed strain, for one domain with classical ions at 0 K, and have no part from moving walls, hopping defects or carriers. a, b and c are the conventional axes of the ideal perovskite structure, as this cell deforms them. Where it shears them, values along a, b and c are along the three perpendicular directions that lie nearest to them. A mean is a third of the trace. A numerical range is for every force constant being 0.1 eV/Å² stiffer or softer, and a permittivity is given as over a value where a direction that carries a dipole is too flat to resolve. The permittivity between two fields is the change in electric displacement over the change in field, each applied to the relaxed cell. An axis's soft mode is the lowest transverse vibration that gives at least a tenth of the ions' permittivity along it, or else the one that gives most. Where several give about a tenth, a slight change in the forces can change which that is. Even with no strain, a film's plane can split equal vibrations, and so their share. A negative frequency is an imaginary one. A polar distortion is one that allows a polarisation which the ions on their ideal sites wouldn't, and may be only a dopant's off-centring. Shifts are from the nearest ideal sites, less the anions' mean shift. Their polarisation has no part from the electrons, and includes that of the atoms that move around a dopant or vacancy, which isn't ferroelectricity. Space groups hold within 0.012 Å, and coordinations are Hoppe's effective ones. A cell's framework is the bonds of the cations on Hf's sites, up to 1.3 times each one's mean length. The cell counts as its phase while it keeps most of the ideal framework's bonds, gains few others, and keeps roughly its shape, so it may be tilted, distorted, or rebuilt around a dopant.", "known_errors": ["Against measurements, where the first method is judged by marks that were set beforehand. In these checks alone, a cell with any polar distortion counts as having a 1/ε of 0, since none of the measured crystals is ferroelectric.", "1/ε of zirconates, hafnates, scandates and like perovskites at room temperature, in r²SCAN+rVV10, PBEsol and the LDA: 22 values are off by a mean 10%, 13% and 11%, or with signs −2.5%, −8% and −2.3% (mark 20%). That passes.", "1/ε between undoped oxides or their axes, in r²SCAN+rVV10, PBEsol and the LDA: 20 changes are off by 23%, 24% and 26% of their mean size (mark 50%); the sign is right in 20, 20 and 20 of 20 (mark 80%). That passes. Scored again afterwards, with each polar cell's own permittivity: 20 changes are off by 24%, 26% and 26% of their mean size; the sign is right in 20, 19 and 20 of 20.", "Anatase's soft mode under strain, with no measurement on strained rutile, in r²SCAN+rVV10, PBEsol and the LDA: 3 changes are off by 113%, 121% and 62% of their mean size (mark 50%); the sign is right in 3, 3 and 3 of 3 (mark 100%). That misses.", "The permittivity in a field has no check against measurements for such oxides.", "Undoped oxides' soft modes at room temperature, in r²SCAN+rVV10, PBEsol and the LDA: 11 values are off by a mean 17%, 27% and 15%, or with signs −14%, −27% and −9% (mark 15%). That misses.", "Lattice constants from rutile to RuO₂, IrO₂ and SnO₂, in r²SCAN+rVV10, PBEsol and the LDA: 6 changes are off by 10%, 17% and 16% of their mean size (mark 20%); the sign is right in 6, 6 and 6 of 6 (mark 100%). That passes.", "Undoped oxides' lattice constants at room temperature, in r²SCAN+rVV10, PBEsol and the LDA: 12 values are off by a mean 0.2%, 0.3% and 1.2%, or with signs −0.2%, −0.3% and −1.2% (mark 0.5%). That passes.", "Undoped oxides' optical permittivity, which for the first method is PBEsol's on its structure, in r²SCAN+rVV10, PBEsol and the LDA: 7 values are off by a mean 15%, 16% and 15%, or with signs 15%, 16% and 15% (mark 10%). That misses.", "Undoped oxides' gaps, mostly optical ones, in HSE06, the dielectric-dependent hybrid, r²SCAN+rVV10, PBEsol and the LDA: 18 values are off by a mean 8%, 6%, 29%, 42% and 40%, or with signs −2.6%, 3.0%, −29%, −42% and −40% (mark 10%); 11 changes are off by 38%, 20%, 38%, 48% and 43% of their mean size (mark 50%); the sign is right in 10, 11, 10, 9 and 10 of 11 (mark 80%). That passes.", "A ferroelectric cell's permittivity is that of one frozen domain. So a dopant or strain that makes it more polar can lower it here, and yet raise it at room temperature, by bringing the Curie point nearer. No such permittivity has a check against measurements.", "A finer k-mesh moved a soft mode's force constant by up to 0.1 eV/Å² in rutile, anatase and SrTiO₃, which is about 3% of a permittivity of 100, and 30% of one of 1,000. Equivalent axes can differ by as much. Four cases were repeated whole on finer meshes, which moved their gaps by under 1%.", "In the first 63 repeats in Quantum ESPRESSO, with other potentials, PBEsol's 1/ε differed by a median 3%. Soft crystals differed more: KTaO₃'s permittivity was about 330 here and 2,500 there, and BaO's 109 and 75.", "The learned potential slightly favours polar forms. Of the first 135 cells that were searched again from another seed, two ended lower, by 1 and 4 meV per formula unit. "], "static_permittivity_normal_to_the_film": {"r²SCAN+rVV10": 21.8, "PBEsol": 23.8, "LDA": 22.1}, "static_permittivity_along_a_b_c": {"r²SCAN+rVV10": [32.2, 55.6, 21.8], "PBEsol": [36.5, 70.3, 23.7], "LDA": [33.0, 66.1, 22.1]}, "mean_static_permittivity": {"r²SCAN+rVV10": 36.5, "PBEsol": 43.5, "LDA": 40.4}, "optical_permittivity_along_a_b_c": {"PBEsol on the r²SCAN+rVV10 structure": [4.46, 4.41, 4.43], "PBEsol": [4.47, 4.41, 4.43], "LDA": [4.5, 4.44, 4.46]}, "normal to the film": {"static_permittivity's_numerical_range": {"r²SCAN+rVV10": [21.5, 22.2], "PBEsol": [23.3, 24.2], "LDA": [21.8, 22.5]}, "permittivity_between_fields_of_±1_MV_per_cm": {"r²SCAN+rVV10": 21.8, "PBEsol": 23.7, "LDA": 22.1}, "polarisation_gained_in_each_field_uC_per_cm2": {"r²SCAN+rVV10": [1.84, 1.84], "PBEsol": [2.01, 2.01], "LDA": [1.87, 1.87]}, "energy_stored_in_each_field_J_per_cm3": {"r²SCAN+rVV10": [0.92, 0.92], "PBEsol": [1.01, 1.01], "LDA": [0.93, 0.93]}}, "soft_mode_along_a_b_c_per_cm": {"r²SCAN+rVV10": [109, 80, 170], "PBEsol": [102, 73, 160], "LDA": [106, 73, 165]}, "its_share_of_the_ions'_permittivity": {"r²SCAN+rVV10": [0.18, 0.39, 0.1], "PBEsol": [0.24, 0.52, 0.13], "LDA": [0.21, 0.51, 0.15]}, "the_cell's_lowest_and_highest_optical_vibration_per_cm": {"PBEsol": [73, 774]}, "gap_eV": {"r²SCAN+rVV10": 4.96, "PBEsol": 4.37, "LDA": 4.35, "HSE06": 6.1, "dielectric-dependent hybrid": 6.62}, "dielectric-dependent_hybrid's_share_of_exact_exchange": 0.226, "space_group": {"r²SCAN+rVV10": "P2_1/m", "PBEsol": "P2_1/m", "LDA": "P2_1/m"}, "a_b_c_A": {"r²SCAN+rVV10": [4.056, 4.056, 3.935], "PBEsol": [4.054, 4.054, 3.933], "LDA": [4.016, 4.016, 3.895]}, "angles_deg": {"r²SCAN+rVV10": [90.0, 91.9, 90.0], "PBEsol": [90.0, 91.9, 90.0], "LDA": [90.0, 92.1, 90.0]}, "volume_per_formula_unit_A3": {"r²SCAN+rVV10": 64.7, "PBEsol": 64.59, "LDA": 62.79}, "mean_polar_shift_of_Hf_along_a_b_c_A": {"r²SCAN+rVV10": [0.0, 0.0, 0.0], "PBEsol": [0.0, 0.0, 0.0], "LDA": [0.0, 0.0, 0.0]}, "mean_angle_at_the_anions_that_join_octahedra_deg": {"r²SCAN+rVV10": 147.0, "PBEsol": 146.6, "LDA": 145.7}, "as_a_film": {"normal_along_a_b_c": [0.02, 0.0, 1.0], "mean_stress_in_the_plane_GPa": {"r²SCAN+rVV10": 7.0, "PBEsol": 6.6, "LDA": 7.0}, "energy_over_the_stress-free_cell_meV_per_formula_unit": {"r²SCAN+rVV10": 56.3, "PBEsol": 53.4, "LDA": 55.8}}, "what_explains_them_in_r²SCAN+rVV10": {"by_element": {"Ca": {"mean_bond_A": 2.474, "shortest_bond_A": 2.346, "coordination": 6.4, "largest_shift_A": 0.29, "mean_PBEsol_born_charge_along_a_b_c_e": [2.47, 2.38, 2.44]}, "Hf": {"mean_bond_A": 2.093, "shortest_bond_A": 2.061, "coordination": 6.0, "largest_shift_A": 0.0, "mean_PBEsol_born_charge_along_a_b_c_e": [5.58, 5.53, 5.68]}, "O": {"largest_shift_A": 0.62, "mean_PBEsol_born_charge_along_a_b_c_e": [-2.68, -2.64, -2.71]}}, "framework's_bonds": {"ideal": 24, "lost": 0, "new": 0}, "valence_edge": {"over_the_mean_potential_at_the_oxygen_cores_eV": 121.48, "elements'_shares": {"O": 0.94, "Hf": 0.05}}, "conduction_edge": {"over_the_mean_potential_at_the_oxygen_cores_eV": 126.44, "elements'_shares": {"Hf": 0.83, "Ca": 0.1, "O": 0.07}}}, "changes": {"from": "perovskite CaHfO₃, as a (001) film at 0% biaxial strain", "1000 over the static permittivity normal to the film": {"r²SCAN+rVV10": 3.2, "PBEsol": 3.0, "LDA": 3.4, "methods_agree_on_the_sign": "yes"}, "1000 over the mean static permittivity": {"r²SCAN+rVV10": -9.2, "PBEsol": -9.4, "LDA": -9.7, "methods_agree_on_the_sign": "yes"}, "the permittivity between fields of ±1 MV/cm normal to the film": {"r²SCAN+rVV10": -1.6, "PBEsol": -1.9, "LDA": -1.8, "methods_agree_on_the_sign": "yes"}, "the gap, in eV": {"r²SCAN+rVV10": -0.09, "PBEsol": -0.08, "LDA": -0.08, "HSE06": -0.07, "dielectric-dependent hybrid": -0.07, "methods_agree_on_the_sign": "yes"}}, "second_code": {"method": "PBEsol in Quantum ESPRESSO 7.5, with PseudoDojo's norm-conserving potentials at 100 Ry, on VASP's PBEsol structure and k-points. It has its own optical permittivity, Born charges and forces, with the ions free only along VASP's responses to fields. A negative inverse means that this structure is unstable there.", "1000_over_each_principal_static_permittivity": {"VASP": [14.2, 27.3, 42.3], "Quantum ESPRESSO": [14.1, 25.8, 40.7]}, "mean_optical_permittivity": {"VASP": 4.44, "Quantum ESPRESSO": 4.38}, "its_pressure_less_VASP's_GPa": -1.6}, "r²SCAN+rVV10_structure": {"cell_A": [[3.927, 0.0, 3.933], [-4.185, 0.0, 3.933], [0.0, -8.112, 0.0]], "fractional_positions": {"Ca": "0.0165 0.0493 0.5000; 0.9835 0.9507 0.0000; 0.4901 0.5491 0.5000; 0.5099 0.4509 0.0000", "Hf": "0.0000 0.5000 0.7500; 0.0000 0.5000 0.2500; 0.5000 0.0000 0.7500; 0.5000 0.0000 0.2500", "O": "0.9006 0.4593 0.5000; 0.0994 0.5407 0.0000; 0.3012 0.2987 0.6988; 0.6004 0.9670 0.5000; 0.3012 0.2987 0.3012; 0.3996 0.0330 0.0000; 0.1977 0.7993 0.6930; 0.1977 0.7993 0.3070; 0.8023 0.2007 0.8070; 0.6988 0.7013 0.8012; 0.8023 0.2007 0.1930; 0.6988 0.7013 0.1988"}}, "run_times": ["a search with the learned potential PET-MAD, 2 runs (20 atoms): 56 to 70 s each on 16 vCPUs (AMD EPYC, Intel Xeon).", "PBEsol permittivity and Born charges by perturbation theory in Quantum ESPRESSO (20 atoms): 1,214 s on 16 vCPUs (AMD EPYC).", "PBEsol forces on displaced atoms in Quantum ESPRESSO, 3 runs (20 atoms): 336 to 462 s each on 16 vCPUs (AMD EPYC)."]}